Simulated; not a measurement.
{"formula": "Mo0.733V0.267B", "space_group": "Cmcm", "property": "random alloy", "of": {"alloy": "Mo1-xVxB", "x": 0.267}, "method": {"name": "r²SCAN on a special quasirandom cell of 60 atoms, at 0 K and without the entropy of mixing", "program": "The DFT code, and icet 4.0 for the arrangement", "known_error": "We have no test on such alloys, and in our tests on eight alloys of two metals, the mixing energy missed the measured or fitted one by 17 meV per atom on average, and by 48 in Cu–Au."}, "notes": ["Neither end member was found to have moments, and the cell was calculated without spin.", "The formation energy is relative to bcc Mo, bcc V and α-rhombohedral B."], "values": {"mixing_energy_meV_per_atom": -4.9, "interaction_parameter_eV_per_shared_site": -0.05, "formation_energy_eV_per_atom": -0.626, "density_g_per_cm3": 7.89, "volume_Å3_per_atom": 9.97, "volume_above_vegards_law_percent": 0.4}, "structure": {"cell": {"a": 3.126, "b": 8.363, "c": 3.051}, "sites": [[{"Mo": 0.733, "V": 0.267}, "4c", 0, 0.1452, 0.25], ["B", "4c", 0, 0.4394, 0.25]], "relaxed_in": "r²SCAN", "starting_structure": "one between the relaxed MoB and VB, both begun in the structure of MoB, which is a calculated one from the Materials Project"}, "ground_state": {"method": "r²SCAN", "program": "dft", "energy_above_hull_meV_per_atom": 12}, "notes_on_the_results": {"notes": ["Among measured and predicted phases the hull is of VMoB2 (Amm2) and MoB (I4_1/amd), and lies 17 meV per atom below the end members in this structure, from which the mixing energy is taken.", "The mixing energy takes the end members on the cell's own k-points, and would be −4.8 meV per atom with them on their usual meshes. In our tests on small cells of metals, the k-points left errors of up to 4 meV per atom in the mixing energy.", "The structure is the supercell's average, in MoB's symmetry, and the atoms lie up to 0.07 Å from its sites. A learned potential took the relaxation's first steps, and DFT finished it."]}, "run_times": {"this_property": ["r²SCAN single point, 4 runs (4 atoms): from 5 s (200 k-points, spin-polarised) to 6 s (768 k-points, light settings) on 4 vCPUs (AMD EPYC), summing to 22 s.", "r²SCAN relaxation (4 atoms, 864 k-points, 7 steps): 8 s on 4 vCPUs (AMD EPYC).", "r²SCAN relaxation (4 atoms, 5,400 k-points, 7 steps): 11 s on 16 vCPUs (AMD EPYC).", "r²SCAN single point with band energies (4 atoms, 1,080 k-points, bands at 807 k-points): 6 s on 4 vCPUs (AMD EPYC).", "The learned potential PET-OMat, first guess at the structure, which DFT may not use (4 atoms): 8 s on 4 vCPUs (AMD EPYC).", "r²SCAN single point, 10 runs: from 5 s (4 atoms, 864 k-points, light settings) to 11 s (8 atoms, 480 k-points, spin-polarised, light settings) on 4 vCPUs (Intel Xeon), summing to 76 s.", "r²SCAN single point, 4 runs: from 7 s (8 atoms, 486 k-points, spin-polarised, light settings) to 3.9 min (60 atoms, 180 k-points) on 16 vCPUs, summing to 4.4 min.", "r²SCAN relaxation (4 atoms, 1,056 k-points, 6 steps): 9 s on 4 vCPUs (Intel Xeon).", "r²SCAN relaxation, 2 runs: 21 s (4 atoms, 5,760 k-points, 6 steps) and 2.4 min (60 atoms, 80 k-points, 5 steps) on 16 vCPUs (Intel Xeon).", "r²SCAN single point with band energies (4 atoms, 1,200 k-points, bands at 876 k-points): 12 s on 4 vCPUs (Intel Xeon).", "The learned potential PET-MAD, relaxations of the shaken end members, with the choice of their supercell (60 atoms): 34 s on 4 vCPUs (AMD EPYC).", "icet and the learned potential PET-MAD, search for a special quasirandom structure, and its relaxation to start DFT from (60 atoms): 21 s on 4 vCPUs (AMD EPYC).", "Together these used 2.2 vCPU-hours.", "Its runs, timed or not, include those on its pure end members."]}}